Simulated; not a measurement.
{"formula": "RaCuSi2O6", "space_group": "I4/mmm", "property": "band gap", "method": {"name": "HSE06, without phonons or spin–orbit coupling, but for the values that name the coupling", "program": "dft", "known_error": "In our tests on nine magnetic oxides of copper, HSE06's gap was always wider than the measured one, by 1.4 eV on average."}, "notes": ["HSE06's band edges were sought on its k-mesh, at points where the ground state's bands lie at or near their edges, and where its own levels pointed to a narrower gap. So a place that symmetry doesn't fix is usually taken from those bands, and is only rough.", "Excitations within a partly filled d shell can absorb light far below this gap.", "That is with the moments along c, and is only an estimate, since a magnet's band edges may be other states in the two methods.", "Coordinates of k are in the reciprocal axes of the conventional cell.", "The remaining notes are on the crystal's structure and ground state.", "Nearly all the compounds of Ra from which the hull is built are copies of like elements' compounds, so a missing competing phase is likelier than usual.", "r²SCAN can choose the wrong magnetic order, or give one to a crystal that really has none."], "values": {"band_gap_eV": 4.27, "gap_type": "indirect, but nearly direct", "valence_top_at": "near k = (0.5, 0, 0)", "conduction_bottom_at": "zone-boundary point k = (0, 0, 1)", "least_direct_gap_eV": 4.3, "least_direct_gap_at": "zone-boundary point k = (0.5, 0.5, 0)", "band_gap_with_spin_orbit_eV": 4.26, "sizes_of_the_largest_moments_within_atomic_spheres_μB": {"Cu": 0.74}}, "structure": {"cell": {"a": 7.148, "c": 11.243}, "sites": [["Ra", "4d", 0, 0.5, 0.25], ["Cu", "4e", 0, 0, 0.3802], ["Si", "8h", 0.2258, 0.2258, 0], ["O", "8i", 0.2632, 0, 0], ["O", "16m", 0.1914, 0.1914, 0.3778]], "relaxed_in": "r²SCAN", "starting_structure": "a guess, made by putting other elements into another crystal's structure, with its cell estimated from like compounds, by learned potentials and a fit to DFT's volumes"}, "ground_state": {"method": "r²SCAN", "program": "dft", "energy_above_hull_meV_per_atom": 0, "band_gap_eV": 1.94, "band_gap_with_spin_orbit_eV": 1.93, "magnetic_order": "antiferromagnetic"}, "notes_on_the_results": {"notes": ["The gap with spin–orbit coupling is HSE06's, less the 0.01 eV that the coupling takes from the gap in r²SCAN on this structure."]}, "run_times": {"this_property": ["HSE06 single point with band energies (20 atoms, 3×3×3 k-mesh, bands at 5 k-points, spin-polarised): 64 s on 32 vCPUs (Intel Xeon)."]}}